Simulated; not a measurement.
{"series": "HfO2 with 2n La on cation sites and n anion vacancies, in a cell of 32 formula units, as a (111) film at 0% strain", "what_changes": "the number n", "about": "These values are gathered from the members' own records, and the series may have further members that aren't given here. A pair of members is compared in the methods that have both. The methods disagree on it if two put it in opposite orders, each by more than any stated margin, and it's otherwise too close to tell if one is within that margin. Signs are counted likewise. A percentage is null where the mean size is within the margin. Agreement between methods doesn't show that they're right.", "quantities": [{"quantity": "the monoclinic (P2₁/c) phase's energy over that of the polar phase in the film's named orientation, in meV per formula unit"}, {"quantity": "the tetragonal (P4₂/nmc) phase's energy over that of the polar phase in the film's named orientation, in meV per formula unit"}, {"quantity": "the best-oriented polar phase's energy over that of the polar phase in the film's named orientation, in meV per formula unit"}, {"quantity": "the polar phase's gap, in eV", "methods_and_checks": ["DFT, from structures that the learned potential PET-MAD proposed. Each semilocal functional has its own relaxations, and any other method is a single point on those of r²SCAN+rVV10. A film is a bulk cell, strained from its own composition's stress-free polar phase. The gap counts a defect's level. The nearest checks against measurements follow. The HSE06 gap, against a film of Hf0.5Zr0.5O2: 6% too high on 1 value (mark 10%). This met our marks."], "agreement": {"margin": 0.03, "all methods": {"on_each_pair's_order": {"agree": 3, "disagree": 0}}, "r²SCAN against r²SCAN+rVV10": {"on_each_pair's_order": {"agree": 3, "disagree": 0}, "mean_difference": 0.0267, "mean_absolute_difference_as_percent_of_the_mean_size": 0.6}, "PBEsol against r²SCAN+rVV10": {"on_each_pair's_order": {"agree": 3, "disagree": 0}, "mean_difference": -0.533, "mean_absolute_difference_as_percent_of_the_mean_size": 11.9}, "LDA against r²SCAN+rVV10": {"on_each_pair's_order": {"agree": 3, "disagree": 0}, "mean_difference": -0.563, "mean_absolute_difference_as_percent_of_the_mean_size": 12.6}, "HSE06 against r²SCAN+rVV10": {"on_each_pair's_order": {"agree": 3, "disagree": 0}, "mean_difference": 1.13, "mean_absolute_difference_as_percent_of_the_mean_size": 25.1}}}, {"quantity": "the barrier to uniform reversal by the tetragonal structure, in meV per formula unit"}, {"quantity": "the barrier to uniform reversal across the cation planes, in meV per formula unit"}, {"quantity": "the barrier on the lowest free path found, in meV per formula unit"}, {"quantity": "the polarisation that reverses by the tetragonal structure, in μC/cm²", "methods_and_checks": ["DFT, from structures that the learned potential PET-MAD proposed. Each semilocal functional has its own relaxations, and any other method is a single point on those of r²SCAN+rVV10. A film is a bulk cell, strained from its own composition's stress-free polar phase. The nearest checks against measurements follow, for r²SCAN+rVV10. The polarisation by the tetragonal route, against spontaneous ones inferred from Y-doped HfO2 films: 12% off on 3 values (mark 20%). This met our marks. That polarisation, against √3 times the remanent one of (111) HfO2 films with Ce, Y or Zr: 2.1 times as large on 5 values (mark 20%); the changes are 46% off; 2 of 2 go the right way. This missed our marks. A remanent value counts only the part of a film that is polar and switches."], "agreement": {"margin": 0.3, "all methods": {"on_each_pair's_order": {"agree": 1, "disagree": 0}}, "r²SCAN against r²SCAN+rVV10": {"on_each_pair's_order": {"agree": 1, "disagree": 0}, "mean_difference": -1.8, "mean_absolute_difference_as_percent_of_the_mean_size": 3.5}, "PBEsol against r²SCAN+rVV10": {"on_each_pair's_order": {"agree": 1, "disagree": 0}, "mean_difference": 0.4, "mean_absolute_difference_as_percent_of_the_mean_size": 0.8}, "LDA against r²SCAN+rVV10": {"on_each_pair's_order": {"agree": 1, "disagree": 0}, "mean_difference": 2.7, "mean_absolute_difference_as_percent_of_the_mean_size": 5.3}}}, {"quantity": "the polarisation that reverses across the cation planes, in μC/cm²", "methods_and_checks": ["DFT, from structures that the learned potential PET-MAD proposed. Each semilocal functional has its own relaxations, and any other method is a single point on those of r²SCAN+rVV10. A film is a bulk cell, strained from its own composition's stress-free polar phase. The nearest checks against measurements follow, for r²SCAN+rVV10. The polarisation by the tetragonal route, against spontaneous ones inferred from Y-doped HfO2 films: 12% off on 3 values (mark 20%). This met our marks. That polarisation, against √3 times the remanent one of (111) HfO2 films with Ce, Y or Zr: 2.1 times as large on 5 values (mark 20%); the changes are 46% off; 2 of 2 go the right way. This missed our marks. A remanent value counts only the part of a film that is polar and switches."], "agreement": {"margin": 0.3, "all methods": {"on_each_pair's_order": {"agree": 3, "disagree": 0}}, "r²SCAN against r²SCAN+rVV10": {"on_each_pair's_order": {"agree": 3, "disagree": 0}, "mean_difference": 1.07, "mean_absolute_difference_as_percent_of_the_mean_size": 1.5}, "PBEsol against r²SCAN+rVV10": {"on_each_pair's_order": {"agree": 3, "disagree": 0}, "mean_difference": 0.0333, "mean_absolute_difference_as_percent_of_the_mean_size": 0.4}, "LDA against r²SCAN+rVV10": {"on_each_pair's_order": {"agree": 3, "disagree": 0}, "mean_difference": 0.0667, "mean_absolute_difference_as_percent_of_the_mean_size": 1.0}}}]}